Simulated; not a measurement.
{"formula": "Mn15Si26", "space_group": "Fddd", "property": "a calculation that gave no result", "of": "the band gap in LAK, TASK, mTASK or HLE17, semilocal stand-ins for a hybrid", "method": {"name": "a meta-GGA made for gaps, starting from the crystal as relaxed in r²SCAN", "program": "VASP 6.6.1", "settings": {"functional": "LAK"}, "in_general": "Each meta-GGA is self-consistent on the ground state's structure and magnetic order, without spin–orbit coupling. Against measured gaps, our mean signed errors for s–p semiconductors and for insulators over 4.5 eV were: TASK +0.1 and −0.5 eV, mTASK +0.4 and +0.5, LAK −0.2 and −2.4, HLE17 −0.3 and −1.7, and r²SCAN −0.6 and −2.5. All were low for oxides with empty d shells, and TASK averaged −0.7 in oxides and fluorides. VASP gives the levels, and our own scripts find the band edges. Any check in GPAW calls Libxc through a wrapper of our own for LAK and HLE17, and makes some of its PAW files afresh."}, "notes": ["Its times may leave out other runs that it had begun."], "structure": {"origin_choice": 2, "cell": {"a": 7.686, "b": 7.747, "c": 64.468}, "sites": [["Mn", "8a", 0.125, 0.125, 0.125], ["Mn", "16g", 0.125, 0.125, 0.058], ["Mn", "16g", 0.125, 0.125, 0.2578], ["Mn", "16g", 0.125, 0.125, 0.3252], ["Mn", "16g", 0.125, 0.125, 0.3899], ["Mn", "16g", 0.125, 0.125, 0.4595], ["Mn", "16g", 0.125, 0.125, 0.5236], ["Mn", "16g", 0.125, 0.125, 0.5927], ["Si", "16f", 0.125, 0.4634, 0.125], ["Si", "32h", 0.042, 0.3704, 0.0089], ["Si", "32h", 0.0473, 0.3605, 0.2771], ["Si", "32h", 0.0581, 0.3469, 0.546], ["Si", "32h", 0.0768, 0.3273, 0.8166], ["Si", "32h", 0.0973, 0.3048, 0.0876], ["Si", "32h", 0.114, 0.2926, 0.3564]], "relaxed_in": "r²SCAN", "starting_structure": "a measured one from the Crystallography Open Database"}, "notes_on_the_results": {"notes": ["It was stopped before it finished."]}, "run_times": {"this_calculation": ["VASP, LAK ground state and band-edge search, including its r²SCAN start, unfinished (82 atoms, 35 k-points, spin-polarised): 13 h on 60 vCPUs (AMD EPYC)."]}}